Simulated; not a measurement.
{"formula": "SrCu2O2", "space_group": "I4_1/amd", "property": "core-level binding energy in X-ray photoemission", "of": {"line": "O 1s"}, "method": {"name": "HSE06 without the valence electrons' spin–orbit coupling, with a core electron taken out of one atom in a supercell of 80 atoms, and the valence electrons relaxed (ΔSCF)", "program": "dft", "known_error": "In our tests without moments, this calculation in HSE06 missed 25 measured lines of B to Ti by 0.45 eV on average, mostly on the low side."}, "notes": ["The hole leaves the supercell charged. The DFT code adds 0.35 eV for its periodic images, with the electrons' permittivity of 5.3 to 5.7 that it gives in r²SCAN.", "Counted from the valence band's top, an energy tells as much of that top as of the atom's charge, and a spectrum that is counted from the Fermi level would lie higher.", "The energies are the calculation's own, with no measured line to set their scale. In the supercell, the DFT code's search for a lower state of the electrons was off. Satellites, vibrations and surfaces are left out.", "The remaining notes are on the crystal's structure and ground state.", "r²SCAN binds monovalent Cu in oxides too weakly against divalent Cu and the metal, by about 0.1 eV for each Cu atom in our test against measurement. So it makes Cu₂O unstable against CuO and Cu, though the real one is stable.", "r²SCAN puts Cu's and Ag's filled d levels too high, so such a compound's gap is typically 0.8 to 1.5 eV too narrow, and can close."], "values": {"binding_energy_from_the_valence_band_top_eV": 528.09, "counted_from": "the valence band's top"}, "structure": {"origin_choice": 2, "cell": {"a": 5.458, "c": 9.796}, "sites": [["Sr", "4a", 0, 0.75, 0.125], ["Cu", "8d", 0, 0, 0.5], ["O", "8e", 0, 0.25, 0.1251]], "relaxed_in": "r²SCAN", "starting_structure": "a calculated one from the Materials Project"}, "ground_state": {"method": "r²SCAN", "program": "dft", "energy_above_hull_meV_per_atom": 29, "magnetic_order": "none"}, "notes_on_the_results": {"notes": ["The same calculation in plain r²SCAN gives 529.66 eV. Part of that difference is the core's own, and alike in all of the element's crystals."]}, "run_times": {"this_property": ["HSE06 single point (10 atoms, 72 k-points): 50 s on 16 vCPUs (Intel Xeon).", "r²SCAN DFPT permittivity and Born charges with their ground state (10 atoms, 147 k-points, 256-point k-mesh for the field's response in a reduced basis): 4.3 min on 16 vCPUs (Intel Xeon).", "pydefect, image-charge correction: 2 s on 4 vCPUs (Intel Xeon).", "HSE06 ΔSCF core-level binding energy from a ground state and a spin-polarised core-hole run (80 atoms, 9 k-points): 32 min on 32 vCPUs (AMD EPYC).", "r²SCAN single point (10 atoms, 72 k-points): 4 s on 4 vCPUs (AMD EPYC).", "r²SCAN ΔSCF core-level binding energy from a ground state and a spin-polarised core-hole run (80 atoms, 9 k-points): 7.3 min on 16 vCPUs (Intel Xeon).", "Together these used 20 vCPU-hours."]}}